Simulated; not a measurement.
{"formula": "Ge3Se2S", "space_group": "C2/m", "property": "optical response and colour of a metal", "method": {"name": "r²SCAN", "program": "dft", "known_error": "In our tests on 21 metals, its reflectance near 633 nm missed the measured one by 4 percentage points in the median, but by 19 to 28 in copper, TiN and AuAl₂, and in an earlier test by 38 in VN."}, "notes": ["The spectrum is that of independent particles, without local fields or spin–orbit coupling. The free electrons' damping isn't calculated, but taken as 0.1 eV. The transitions between bands are smeared by 0.1 eV, and their lifetimes, which would smooth peaks and dips, are left out.", "A reflectance is a flat surface's at normal incidence, and the colour is that of its mirror reflection in daylight. They and ε are means over polarisations. The film is free-standing and has that mean ε, and the sunlight is AM1.5G. The sphere is far smaller than the wavelength, and a value for a range is a mean over photon energy. The dip is the lowest clear local minimum from 390 to 750 nm, and its place is only rough."], "caution": "Some of these results are doubtful; see the notes after them.", "values": {"unscreened_plasma_energy_of_free_electrons_eV": null, "polarisation_of_plasmon_and_onset": "none, as they are those of the mean ε", "lowest_plasmon_eV": null, "interband_onset_eV": null, "reflectance_percent": {"450 nm": 72, "550 nm": 70, "633 nm": 64, "650 nm": 64}, "permittivity_at_633_nm": {"ε1": 21, "ε2": 53}, "dip_in_reflectance": {"wavelength_nm": 400, "reflectance_percent": 65}, "interband_ε2": {"0.5 eV": 7.0, "0.75 eV": 14, "1 eV": 21, "1.25 eV": 34, "1.5 eV": 48, "2 eV": 54, "3 eV": 21, "5 eV": 4.1}, "colour_CIELAB": {"L*": 87, "a*": -4, "b*": -2, "C*": 5}, "sunlight_absorbed_by_an_opaque_piece_percent": 36, "daylight_through_a_10_nm_film_percent": 6, "width_of_hyperbolic_range_eV": 0.0, "absorption_of_a_small_sphere_in_water_um2_per_um3": {"400 to 700 nm": 6.7, "700 to 1350 nm": 1.5}, "mean_interband_ε2_from_800_to_2500_nm": 25}, "structure": {"cell": {"a": 6.788, "b": 11.805, "c": 6.798, "beta": 109.53}, "sites": [["Ge", "4i", 0.2469, 0, 0.7544], ["Ge", "8j", 0.2504, 0.1699, 0.2622], ["Se", "2a", 0, 0, 0], ["Se", "2d", 0, 0.5, 0.5], ["Se", "4g", 0, 0.3372, 0], ["S", "4h", 0, 0.172, 0.5]], "relaxed_in": "r²SCAN", "starting_structure": "a calculated one from the Alexandria database"}, "ground_state": {"method": "r²SCAN", "program": "dft", "energy_above_hull_meV_per_atom": 128, "magnetic_order": "none"}, "notes_on_the_results": {"notes": ["In this method it is a semimetal, whose few free carriers depend on how the Fermi level is smeared. Their plasma energy comes out about 0.2 eV, which is too rough to count as a value, and the plasmon gets none either.", "Up to 8 eV, the mean ε₂ of the transitions between bands has a local peak of 63 at 2.2 eV. It is already over 1 at 0.3 eV, the lowest energy that is looked at, so no onset is given.", "The absorption of a small sphere of it in water has no strong, clear peak between 0.5 and 5 eV, but rises to 87 μm² per μm³ by 5 eV. The sphere's plasmon needs ε₁ near −3.5 and a small ε₂.", "From 7.36 eV to 7.58 eV, ε₁ is negative for one polarisation and positive for another. But to count as hyperbolic it has to be larger in size than ε₂ in both, and no such range is 0.05 eV wide. Within that stretch it comes nearest at 7.45 eV, where ε is −0.14 + 3.6i at 6° from a and 0.14 + 3.6i nearly perpendicular to the ab plane.", "The remaining notes are on the crystal's structure and ground state.", "The ground state's bands, in r²SCAN, touch or overlap only slightly, and that functional can close a real gap."]}, "run_times": {"this_property": ["r²SCAN single point with independent-particle optics (12 atoms, 294 k-points, 73 empty bands): 67 min on 16 vCPUs (AMD EPYC)."]}}